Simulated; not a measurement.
{"formula": "CaPbBr4", "space_group": "P2/m", "property": "one free layer's structure and bands, and the energy to peel it off the crystal", "method": {"name": "r²SCAN+rVV10, with HSE06 for the gap that is marked so", "program": "dft", "known_error": "In our tests its exfoliation energies lay within the wide scatter of measurements for three crystals and 35% under the one measurement for a fourth, the gaps of 11 monolayers were on average a fifth narrower than tunnelling spectra give on a substrate (which itself narrows them), and the ionisation energies of three dichalcogenides were within 0.15 eV of the usual values on a substrate, so that with the narrow gaps their affinities came out 0.4 to 0.6 eV too large, while wide-gap BN's ionisation energy was 1.5 eV too small. Those tests were all without HSE06."}, "notes": ["X lies along the layer's a, and Y along its b.", "The layer's other figures leave out spin–orbit coupling.", "The shortest contact between the crystal's layers is Br–Br.", "The layer was relaxed with about 14 Å of vacuum between its images, keeping its symmetry, and wasn't tested for distortions or unstable vibrations. Its cell is converged to about 0.3% by its stress, with any steps made between relaxations in fixed cells.", "The space group and the ground state are the bulk crystal's, as are the sizes of the errors in the later notes, though their warnings about the method hold for the layer too.", "The remaining notes are on the crystal's structure and ground state.", "Without spin–orbit coupling, the gap in r²SCAN+rVV10 of a halide of Tl or Pb is typically about 10% too narrow.", "With spin–orbit coupling a gap in r²SCAN+rVV10 is usually too narrow, so it needn't be nearer the real one than the gap without."], "caution": "Some of these results are doubtful; see the notes after them.", "values": {"exfoliation_energy_meV_per_Å2": 10.2, "exfoliation_energy_meV_per_atom": 55, "exfoliation_energy_from_a_better_stacking_meV_per_Å2": 10.6, "layer_band_gap_eV": 3.8, "layer_gap_is_direct": false, "layer_least_direct_gap_eV": 4.08, "layer_valence_top_at": "Y", "layer_conduction_bottom_at": "Γ", "layer_band_gap_hse06_eV": 4.25, "layer_band_gap_with_spin_orbit_eV": 3.21, "layer_ionisation_energy_eV": 7.19, "layer_electron_affinity_eV": 3.4, "layer_magnetic_order": "none", "layer_thickness_between_outermost_nuclei_Å": 3.29, "layer_strain_when_freed_percent": {"least": -0.3, "greatest": -0.1}, "layer_spacing_in_the_crystal_Å": 6.25, "shortest_contact_between_layers_Å": 3.86}, "structure": {"free_layer": {"layer_group_in_its_standard_setting": "p2/m11", "cell": {"a": 4.284, "b": 7.518, "gamma": 90.0}, "columns": ["element", "x", "y", "height_Å"], "atoms": [["Ca", 0.0, 0.0, 0.0], ["Pb", 0.5, 0.5, 0.0], ["Br", 0.0, 0.3173, -1.643], ["Br", 0.5, 0.8439, -1.579], ["Br", 0.5, 0.1561, 1.579], ["Br", 0.0, 0.6827, 1.643]], "relaxed_in": "r²SCAN+rVV10"}, "bulk_crystal": {"cell": {"a": 6.248, "b": 4.288, "c": 7.541, "beta": 90.71}, "sites": [["Ca", "1a", 0, 0, 0], ["Pb", "1f", 0, 0.5, 0.5], ["Br", "2m", 0.2626, 0, 0.3202], ["Br", "2n", 0.251, 0.5, 0.8462]], "relaxed_in": "r²SCAN+rVV10", "starting_structure": "a calculated one from the Open Quantum Materials Database"}}, "ground_state": {"method": "r²SCAN+rVV10", "program": "dft", "energy_above_hull_meV_per_atom": 20, "magnetic_order": "none"}, "notes_on_the_results": {"notes": ["By an estimate from runs of rigid layers, the crystal would gain 0.4 meV/Å² by sliding its layers to another stacking.", "Where the edges lie is less sure than the gap, since other valleys may come close.", "In HSE06, by the DFT code, at the same positions and without spin–orbit coupling, the layer's gap is 4.25 eV, indirect by 0.27 eV. The crystal's gap in HSE06 is 4.13 eV.", "In the DFT code's r²SCAN+rVV10, the layer's gap is 3.21 eV with spin–orbit coupling and 3.80 eV without."]}, "run_times": {"this_property": ["r²SCAN+rVV10 single point, 12 runs (6 atoms): from 7 s (90 k-points) to 12 s (18 k-points, cell with vacuum) on 4 vCPUs (Intel Xeon), summing to 1.8 min.", "r²SCAN+rVV10 relaxation in a fixed cell, 9 runs (6 atoms, 18 k-points, cell with vacuum): from 11 s (3 steps) to 24 s (4 steps) on 4 vCPUs, summing to 2.5 min.", "r²SCAN+rVV10 single point with band energies, 4 runs (6 atoms, cell with vacuum): from 7 s (16 k-points, bands at 44 k-points) to 14 s (16 k-points, bands at 42 k-points) on 16 vCPUs (Intel Xeon), summing to 39 s.", "r²SCAN+rVV10 single point with band energies, 2 runs (6 atoms, 18 k-points, bands at 10 k-points, cell with vacuum): 18 to 20 s each on 4 vCPUs (Intel Xeon).", "HSE06 single point with band energies, 2 runs (6 atoms): 11 s (45 k-points, bands at 5 k-points) and 24 s (15 k-points, bands at 4 k-points, cell with vacuum) on 16 vCPUs (Intel Xeon).", "r²SCAN+rVV10+SOC single point with band energies, 2 runs (6 atoms, 12 k-points, cell with vacuum): 10 s (with a search for the band edges over many further k-points) and 12 s (bands at 13 k-points) on 16 vCPUs (Intel Xeon).", "Together these used 45 vCPU-minutes."]}}